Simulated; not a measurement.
{"formula": "K2NiSnO4", "space_group": "C2", "property": "relaxed structure and formation energy", "method": {"name": "r²SCAN+U (U = 2.4 eV on Ni)", "program": "dft", "known_error": "On oxides and halides with a U in our tests, it missed measured formation enthalpies by 0.03 eV per atom and volumes by 1% on average. Its competing phases and elements may have used any of our builds. Put on one zero, their energies agreed within 0.13 meV per atom in nine of ten, but about one magnetic run in fifty ended in another state."}, "notes": ["A learned potential took the relaxation's first steps, and DFT finished it. No distortion of lower symmetry was looked for, except any that an order of spins or orbitals brings, so the crystal may be unstable against one.", "The values with spin–orbit coupling rest on a further run, with no atom moved and the spins started along c. All the others leave it out.", "The hull is built from a list of measured and predicted phases of these elements, in the same method. Most of those were relaxed by a learned potential and then loosely by DFT, which in a few left the potential's cell as it was.", "The energies of the metals with a U, and of O₂, F₂ and Cl₂, each have a shift that is fitted to measured formation enthalpies.", "A label such as K1 counts that element's sites, in the structure's order.", "The formation energy is relative to bcc K, Ni's fitted energy, grey Sn and O₂'s fitted energy.", "Our list of phases has no other structure of this formula, so none was compared.", "In our tests on oxides of divalent Mn or Ni, the gap in r²SCAN with a U was mostly too narrow, by up to 1.8 eV.", "r²SCAN+U can choose the wrong magnetic order, or give one to a crystal that really has none."], "caution": "Some of these results are doubtful; see the notes after them.", "values": {"formation_energy_eV_per_atom": -1.605, "energy_above_hull_meV_per_atom": 95, "band_gap_eV": 2.13, "gap_is_direct": false, "least_direct_gap_eV": 2.19, "density_g_per_cm3": 4.13, "volume_Å3_per_atom": 16.06, "magnetic_order": "ferromagnetic", "kind_of_order_is_decided_in_this_method": true, "net_moment_μB_per_formula_unit": 2.0, "formation_energy_with_spin_orbit_eV_per_atom": -1.603, "band_gap_with_spin_orbit_eV": 2.12, "dimensions_of_bonding": 3, "is_polar": true, "nearest_neighbours_Å": {"Ni–O": 1.97, "Sn–O": 1.97, "K–O": 2.64}, "neighbours": {"K1": "6 O (2 at 2.64, 2 at 2.68 and 2 at 3.05 Å)", "K2": "8 O (6 at 2.76 to 2.91 and 2 at 3.37 Å)", "Ni": "4 O at 1.97 Å [NiO₄, with angles of 97, 102, 118 and 143°]", "Sn": "4 O at 1.97 Å [SnO₄ tetrahedron, angles 105 to 125°]", "O1": "1 Sn at 1.97 Å, 1 Ni at 1.97 Å (Sn–O–Ni 127°) and 4 K at 2.68 to 3.37 Å", "O2": "1 Ni at 1.97 Å, 1 Sn at 1.97 Å (Ni–O–Sn 122°) and 3 K (1 at 2.64, 1 at 2.76 and 1 at 2.91 Å)"}, "shortest_distances_of_other_pairs_Å": {"K–Sn": 3.38, "K–K": 3.45, "Ni–Sn": 3.45, "K–Ni": 3.47}, "lowest_mixture_of_other_formulas": [{"formula": "K2SnO3", "space_group": "Pnma", "share_of_atoms": 0.75, "formation_energy_eV_per_atom": -1.855, "structure_is_from": "the Materials Project"}, {"formula": "NiO", "space_group": "Fm-3m", "share_of_atoms": 0.25, "formation_energy_eV_per_atom": -1.234, "structure_is_from": "the Materials Project"}], "energy_above_that_mixture_meV_per_atom": 95}, "structure": {"cell": {"a": 7.994, "b": 7.349, "c": 5.916, "beta": 132.32}, "sites": [["K", "2a", 0, 0, 0], ["K", "2b", 0, 0.7385, 0.5], ["Ni", "2a", 0, 0.4829, 0], ["Sn", "2b", 0, 0.2228, 0.5], ["O", "4c", 0.1479, 0.3458, 0.8899], ["O", "4c", 0.2385, 0.0677, 0.5853]], "relaxed_in": "r²SCAN+U (U = 2.4 eV on Ni)", "before_relaxation": {"source": "a calculated one from the Alexandria database", "space_group": "C2", "cell": {"a": 8.14, "b": 7.611, "c": 5.967, "beta": 132.93}, "sites": [["K", "2a", 0, 0, 0], ["K", "2b", 0, 0.7449, 0.5], ["Ni", "2a", 0, 0.4851, 0], ["Sn", "2b", 0, 0.2286, 0.5], ["O", "4c", 0.1472, 0.3547, 0.8894], ["O", "4c", 0.2396, 0.0794, 0.5872]]}}, "notes_on_the_results": {"notes": ["Through its 4 O, Ni shares corners with 4 Sn. Through its 4 O, Sn shares corners with 4 Ni. That count leaves out K.", "Occupations of the d shells' natural orbitals, out of 1 for each spin, with U = 2.4 eV on Ni: Ni, majority 1.00 × 3, 0.99 × 2 and minority 0.99 × 3, 0.15, 0.11.", "The electrons with a U may settle in several states, and this is the lowest that a search found in this cell.", "The band gap runs from the top of the valence bands at Γ in the minority spin to the bottom of the conduction bands at Γ in the other. The least direct gap within one spin lies at Γ."]}, "run_times": {"relaxation_and_ground_state": ["The learned potential PET-OMat, first guess at the structure, which DFT may not use (8 atoms): 11 s on 4 vCPUs (AMD EPYC).", "r²SCAN+U single point, 19 runs: from 9 s (8 atoms, 48 k-points, spin-polarised, light settings) to 38 s (8 atoms, 4×4×4 k-mesh, spin-polarised) on 4 vCPUs (Intel Xeon), summing to 6.9 min.", "r²SCAN+U single point, 8 runs (spin-polarised): from 12 s (16 atoms, 40 k-points, light settings) to 60 s (32 atoms, 96 k-points) on 16 vCPUs, summing to 3.9 min.", "r²SCAN+U search for the lowest filling of the orbitals, 2 runs (8 atoms, spin-polarised, light settings): 14 s (3×3×3 k-mesh) and 26 s (16 k-points) on 4 vCPUs (Intel Xeon).", "r²SCAN+U relaxation (8 atoms, 4×4×4 k-mesh, spin-polarised, 6 steps): 39 s on 4 vCPUs (Intel Xeon).", "r²SCAN+U single point with band energies, 2 runs (8 atoms, 384 k-points, spin-polarised): 27 s (bands at 149 k-points) and 27 s (bands at 5 k-points) on 16 vCPUs (Intel Xeon).", "r²SCAN+U single point with band energies (8 atoms, 60 k-points, bands at 12 k-points, spin-polarised): 22 s on 4 vCPUs (Intel Xeon).", "r²SCAN+U+SOC single point with band energies (8 atoms, 60 k-points, bands at 12 k-points): 51 s on 4 vCPUs (Intel Xeon).", "Together these used 1.9 vCPU-hours."]}}